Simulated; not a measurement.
{"formula": "InCrO2", "space_group": "R-3m", "property": "relaxed structure and formation energy", "method": {"name": "r²SCAN+U (U = 1 eV on Cr)", "program": "dft", "known_error": "On oxides and halides with a U in our tests, it missed measured formation enthalpies by 0.03 eV per atom and volumes by 1% on average. Its competing phases and elements may have used any of our builds. Put on one zero, their energies agreed within 0.13 meV per atom in nine of ten, but about one magnetic run in fifty ended in another state."}, "notes": ["A learned potential took the relaxation's first steps, and DFT finished it. No distortion of lower symmetry was looked for, except any that an order of spins or orbitals brings, so the crystal may be unstable against one.", "The hull is built from a list of measured and predicted phases of these elements, in the same method. Most of those were relaxed by a learned potential and then loosely by DFT, which in a few left the potential's cell as it was.", "The energies of the metals with a U, and of O₂, F₂ and Cl₂, each have a shift that is fitted to measured formation enthalpies.", "The formation energy is relative to tetragonal In, Cr's fitted energy and O₂'s fitted energy.", "Our list of phases has no other structure of this formula, so none was compared.", "r²SCAN+U can choose the wrong magnetic order, or give one to a crystal that really has none."], "caution": "Some of these results are doubtful; see the notes after them.", "values": {"formation_energy_eV_per_atom": -1.866, "energy_above_hull_meV_per_atom": 23, "band_gap_eV": 0.0, "states_at_fermi_level_per_eV_per_atom": 0.014, "unenhanced_sommerfeld_coefficient_mJ_per_K2_per_mol_of_atoms": 0.03, "density_g_per_cm3": 6.53, "volume_Å3_per_atom": 12.64, "magnetic_order": "antiferromagnetic", "kind_of_order_is_decided_in_this_method": true, "net_moment_μB_per_formula_unit": 0.0, "dimensions_of_bonding": 3, "is_polar": false, "nearest_neighbours_Å": {"Cr–O": 2.0, "In–O": 2.25}, "neighbours": {"In": "2 O at 2.25 Å (180° apart) and 6 In at 2.99 Å", "Cr": "6 O at 2.00 Å [CrO₆ octahedron, angles 83 to 97°]", "O": "3 Cr at 2.00 Å and 1 In at 2.25 Å"}, "shortest_distances_of_other_pairs_Å": {"Cr–Cr": 2.99, "In–Cr": 3.69}, "lowest_mixture_of_other_formulas": [{"formula": "Cr2O3", "space_group": "R-3c", "share_of_atoms": 0.625, "formation_energy_eV_per_atom": -2.375, "structure_is_from": "the Materials Project"}, {"formula": "InO", "space_group": "I4/mmm", "share_of_atoms": 0.25, "formation_energy_eV_per_atom": -1.621, "structure_is_from": "Alexandria"}, {"formula": "In", "share_of_atoms": 0.125}], "energy_above_that_mixture_meV_per_atom": 23}, "structure": {"cell": {"a": 2.992, "c": 19.562}, "sites": [["In", "3a", 0, 0, 0], ["Cr", "3b", 0, 0, 0.5], ["O", "6c", 0, 0, 0.1149]], "relaxed_in": "r²SCAN+U (U = 1 eV on Cr)", "before_relaxation": {"source": "a calculated one from the Alexandria database", "space_group": "R-3m", "cell": {"a": 3.027, "c": 19.619}, "sites": [["In", "3a", 0, 0, 0], ["Cr", "3b", 0, 0, 0.5], ["O", "6c", 0, 0, 0.1148]]}}, "notes_on_the_results": {"notes": ["The states at the Fermi level are averaged over about 0.1 eV. The mesh of k-points doesn't resolve so few, so they and the Sommerfeld coefficient are only rough.", "Through its 6 O, Cr shares edges with 6 Cr. That count leaves out In.", "In its magnetic order, a distortion strains the crystal by up to 0.2% and shifts atoms by up to 0.01 Å, which is averaged out in the structure that is given.", "Occupations of the d shells' natural orbitals, out of 1 for each spin, with U = 1 eV on Cr: Cr, majority 0.98 × 3, 0.31 × 2 and minority 0.24 × 2, 0.09 × 2, 0.08.", "The electrons with a U may settle in several states, and this is the lowest that a search found in this cell.", "It has no gap, as the valence and conduction bands overlap, by at least 0.06 eV.", "The crystal comes out as a metal with its U, which suits insulators: a U favours moments, and an order of charges or orbitals that would open a gap can be missed."]}, "run_times": {"relaxation_and_ground_state": ["The learned potential PET-OMat, first guess at the structure, which DFT may not use (4 atoms): 7 s on 4 vCPUs (AMD EPYC).", "r²SCAN+U single point, 14 runs: from 5 s (4 atoms, 256 k-points, light settings) to 17 s (16 atoms, 64 k-points, spin-polarised, light settings) on 4 vCPUs (AMD EPYC), summing to 2.5 min.", "r²SCAN+U single point, 3 runs (spin-polarised): from 6 s (8 atoms, 400 k-points) to 12 s (16 atoms, 200 k-points) on 16 vCPUs (AMD EPYC), summing to 25 s.", "r²SCAN+U relaxation, 2 runs (4 atoms, spin-polarised): 15 s (432 k-points, 6 steps) and 20 s (800 k-points, 5 steps) on 4 vCPUs (AMD EPYC).", "r²SCAN+U relaxation, 4 runs (spin-polarised): from 9 s (8 atoms, 168 k-points, 5 steps) to 18 s (16 atoms, 200 k-points, 4 steps) on 16 vCPUs (AMD EPYC), summing to 52 s.", "r²SCAN+U search for the lowest filling of the orbitals (16 atoms, 12 k-points, spin-polarised, light settings): 8 s on 4 vCPUs (AMD EPYC).", "r²SCAN+U single point with band energies, 3 runs (16 atoms, 200 k-points, spin-polarised): from 17 s (bands at 53 k-points) to 30 s (bands at 183 k-points) on 16 vCPUs (AMD EPYC), summing to 69 s.", "Together these used 52 vCPU-minutes."]}}